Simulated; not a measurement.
{"formula": "FeMoCl6", "space_group": "P-31c", "property": "magnetic ground state among collinear orders", "method": {"name": "r²SCAN+U+rVV10 (U = 2.5 eV on Fe and 2.7 eV on Mo)", "program": "dft", "known_error": "On oxides and halides with a U in our tests, it told rightly whether a magnet has a net moment or is an antiferromagnet in 158 of 184, missed measured ordered moments by 0.3 μB on average, and gave an order to 10 of 11 that really have none. Its competing phases and elements may have used any of our builds. Put on one zero, their energies agreed within 0.13 meV per atom in nine of ten, but about one magnetic run in fifty ended in another state."}, "notes": ["The moments are spins alone, and a site's is that within a sphere whose radius is about 0.4 of its atom's shortest bond. That holds only a third to three quarters of a 4d or 5d ion's spin."], "caution": "Some of these results are doubtful; see the notes after them.", "structure": {"cell": {"a": 6.159, "c": 11.587}, "sites": [["Fe", "2a", 0, 0, 0.25], ["Mo", "2c", "1/3", "2/3", 0.25], ["Cl", "12i", 0.0123, 0.3251, 0.1314]], "relaxed_in": "r²SCAN+U+rVV10 (U = 2.5 eV on Fe and 2.7 eV on Mo)", "starting_structure": "a calculated one from the Open Quantum Materials Database"}, "values": {"magnetic_order": "antiferromagnetic", "kind_of_order_is_decided_in_this_method": false, "net_moment_μB_per_formula_unit": 0.0, "site_moments_μB": {"Fe": [4.04, -4.04], "Mo": [2.12, -2.12], "Cl": [0.09, -0.09]}, "list_of_orders": [{"order": "the ground state's order (spins opposed in all of the Fe–Mo pairs at 3.56 Å and all of the Fe–Fe pairs at 5.81 Å)", "energy_meV_per_magnetic_atom": -41}, {"order": "spins opposed in all of the Fe–Mo pairs at 3.56 Å and half of the Fe–Fe pairs at 5.81 Å", "energy_meV_per_magnetic_atom": -41}, {"order": "Fe opposed to Mo (spins opposed in all of the Fe–Mo pairs at 3.56 Å and none of the Fe–Fe pairs at 5.81 Å)", "energy_meV_per_magnetic_atom": -41}, {"order": "parallel spins", "energy_meV_per_magnetic_atom": 0}]}, "ground_state": {"method": "r²SCAN+U+rVV10", "program": "dft", "energy_above_hull_meV_per_atom": 0}, "notes_on_the_results": {"notes": ["By their coarse meshes of k-points, the list's energies can be several meV off.", "The magnetic order is undecided, since the lowest states are too close to rank with confidence. One of them has a net moment of 2.0 μB per formula unit, and the values are for another. Spins are opposed in all of the Fe–Mo pairs at 3.56 Å.", "This is the lowest state found from 15 collinear starts. The list's distances and energies, per Fe or Mo atom, are from rougher runs with fewer k-points, on the structure relaxed from parallel spins. With the two compared states relaxed and with the full k-points, this state lies 42 meV per Fe or Mo atom below parallel spins. The gap depends on the order: in r²SCAN+U+rVV10 and on the same k-points, another state, with a net moment of 2.0 μB per formula unit, has a gap that is 0.12 eV narrower. The list leaves out further states, from −29 up.", "The gap in r²SCAN+U+rVV10 may be too narrow, but a U on Mo or W can also open a gap in a crystal that is really a metal."]}}